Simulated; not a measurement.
{"material": "amorphous Ti₀.₉Sn₀.₁O₂ on GaN", "family": "amorphous insulators on GaN and silicon carbide", "design": {"channel": "GaN", "host": "Ti", "guest": "Sn", "share": 0.1, "nitrogen": 0}, "what": "one cell of amorphous Ti₀.₉Sn₀.₁O₂", "formula": "Sn4Ti31O70", "method": "Quenched from the melt with the learned potential PET-MAD, which also gave the vibrations, and relaxed with its cell in r²SCAN (our DFT code). The gap with vibrations is from one snapshot, so its difference from the gap at rest is noisy. A gap is at Γ. It passes over one filled level for every 20 anions, and up to as many empty ones that are spread over fewer than ten atoms. The number of empty levels that are passed over is 0 in r²SCAN, 0 in HSE06, and in dielectric-dependent PBE0 0 at rest and 1 in the snapshot. So those four gaps may not all end on the same level. With no empty level passed over in each, and the same filled ones, the gaps would be 3.47, 4.67, 5.29 and 4.79 eV. Our DFT code is version 0.2.0, and VASP is version 6.6.1, in our patched build r10. PET-MAD gives forces in two ways, as the gradient of its energy and by a quicker direct prediction, which needn't agree with it. This cell was quenched with the gradient, and the glasses in the method's own check against measurements with the direct forces. The optical permittivity is from r²SCAN in VASP.", "check_against_measurements": {"summary": "Barriers for holes were compared with 18 photoemission values from three groups, mostly of simple oxides on GaN. A change of insulator within one group's values was 0.63 eV off, against 1.03 eV for predicting no change, but among the metal oxides alone it was hardly better than predicting no change. Barriers for electrons failed the same check (1.6 eV off, no better than no change), and oxynitrides, the interface's own dipole and the other properties are unchecked.", "properties": {"barrier for holes": {"bar": "missed, with an error in a change of 0.63 eV, where 0.5 was allowed and predicting no change gives 1.03", "least_change_taken_as_resolved": "0.65 eV"}}, "failed": {"barrier for electrons": "an error in a change of 1.63 eV, against a bar of 0.50 and 1.60 for predicting no change"}}, "known_limit": "Against 12 measured cases on GaN and SiC, ten of this method's conduction edges were within about 0.8 eV, as often high as low. MgO's was about 3 eV too low, and that of an oxide of Al and Ti 1.5 eV too high. So a change in the barrier for electrons between insulators was no better than predicting none.", "caveats": ["By our own rule, a cell is partly crystallised if its cations' strongest Bragg peak is over half a perfect crystal's. Glassy ones have 0.15 to 0.4 of it, and some lie between.", "The hybrid's gaps of these glasses can miss those of real films by about 2 eV either way. Silica's is 9.9 eV against a measured 8.9 (Afanas'ev and Stesmans, 2000), and MgO's barriers on GaN are 2.3 eV for holes and 0.1 for electrons, against a measured 1.2 and 2.8 (Supardan and colleagues, 2019)."], "quench_ps": 14.7, "partly_crystallised": false, "density_g_cm3": 3.423, "optical_permittivity_zz": 4.246, "gap_ev": {"r2scan": 3.469, "hse06": 4.671, "dielectric_dependent_pbe0": 5.295, "dielectric_dependent_pbe0_with_vibrations": 4.907}, "cations": {"Sn": {"anions_around": 5.25, "median_bond_angstrom": 2.023}, "Ti": {"anions_around": 5.065, "median_bond_angstrom": 1.895}}, "largest_force_left_ev_angstrom": 0.044, "structure_from_learned_potential": {"lattice_angstrom": [[11.476, 0.0, 0.0], [0.0, 11.476, 0.0], [0.0, 0.0, 11.476]], "sites_fractional": [["O", 0.6239, 0.6257, 0.1407], ["O", 0.4643, 0.0587, 0.5346], ["O", 0.709, 0.1465, 0.0568], ["O", 0.4161, 0.5698, 0.335], ["O", 0.9677, 0.8294, 0.3033], ["O", 0.825, 0.7112, 0.2087], ["Ti", 0.1583, 0.3998, 0.6627], ["Ti", 0.984, 0.6646, 0.2538], ["Ti", 0.2944, 0.6708, 0.2733], ["Ti", 0.4982, 0.7106, 0.4273], ["Ti", 0.8258, 0.65, 0.9085], ["Ti", 0.7386, 0.2982, 0.5703], ["Ti", 0.6608, 0.6046, 0.6596], ["O", 0.5028, 0.6422, 0.9627], ["O", 0.2721, 0.9072, 0.9397], ["O", 0.0761, 0.5116, 0.7421], ["Ti", 0.1184, 0.883, 0.3326], ["O", 0.3278, 0.6833, 0.7437], ["O", 0.7008, 0.4306, 0.6533], ["Ti", 0.8044, 0.8704, 0.2537], ["O", 0.8628, 0.342, 0.8706], ["O", 0.2461, 0.4965, 0.2125], ["Ti", 0.9627, 0.0305, 0.9371], ["Sn", 0.1936, 0.5474, 0.0459], ["O", 0.6155, 0.2445, 0.4785], ["O", 0.1915, 0.2744, 0.748], ["O", 0.7006, 0.9588, 0.6384], ["O", 0.6788, 0.4245, 0.2855], ["O", 0.9359, 0.8961, 0.5798], ["O", 0.825, 0.033, 0.8507], ["Ti", 0.8354, 0.162, 0.1445], ["Ti", 0.8892, 0.3546, 0.3174], ["O", 0.8087, 0.1711, 0.6357], ["Ti", 0.0809, 0.9638, 0.5611], ["O", 0.3974, 0.7811, 0.3184], ["O", 0.9365, 0.7122, 0.818], ["O", 0.192, 0.8653, 0.4819], ["O", 0.9066, 0.525, 0.2954], ["Ti", 0.1086, 0.2048, 0.4565], ["O", 0.0871, 0.3407, 0.5372], ["O", 0.0562, 0.6595, 0.1186], ["O", 0.779, 0.2188, 0.2958], ["O", 0.4557, 0.0564, 0.0136], ["Ti", 0.4022, 0.9724, 0.8912], ["O", 0.1821, 0.9064, 0.1955], ["O", 0.4618, 0.4216, 0.124], ["O", 0.7439, 0.5643, 0.8051], ["Sn", 0.4718, 0.4642, 0.9501], ["O", 0.7323, 0.7615, 0.9707], ["O", 0.5073, 0.8473, 0.9321], ["Sn", 0.5848, 0.0457, 0.1207], ["O", 0.2671, 0.1996, 0.4523], ["O", 0.8765, 0.3326, 0.146], ["Ti", 0.1867, 0.1157, 0.7433], ["O", 0.3546, 0.7029, 0.5321], ["O", 0.3429, 0.102, 0.7992], ["O", 0.4486, 0.3174, 0.3562], ["O", 0.6374, 0.8834, 0.1576], ["O", 0.557, 0.1444, 0.2556], ["O", 0.4956, 0.5446, 0.7658], ["Ti", 0.4248, 0.2099, 0.4889], ["O", 0.2816, 0.6991, 0.1135], ["O", 0.838, 0.3588, 0.4696], ["O", 0.0815, 0.076, 0.8471], ["O", 0.6485, 0.244, 0.7693], ["O", 0.6399, 0.4178, 0.949], ["Ti", 0.4765, 0.2077, 0.7718], ["Ti", 0.3907, 0.4339, 0.2563], ["Ti", 0.081, 0.6619, 0.7837], ["Ti", 0.7214, 0.3903, 0.8238], ["O", 0.3053, 0.4927, 0.9322], ["O", 0.0826, 0.1227, 0.6026], ["Ti", 0.9324, 0.3926, 0.0081], ["Ti", 0.6238, 0.2737, 0.3196], ["O", 0.5578, 0.0496, 0.77], ["Ti", 0.396, 0.5731, 0.6369], ["O", 0.0825, 0.4186, 0.0165], ["Ti", 0.5287, 0.9476, 0.6252], ["O", 0.7618, 0.8905, 0.4006], ["O", 0.0189, 0.269, 0.3336], ["O", 0.2906, 0.4657, 0.6047], ["Ti", 0.7259, 0.0903, 0.7457], ["O", 0.1539, 0.6832, 0.9242], ["O", 0.956, 0.1512, 0.0382], ["Ti", 0.5996, 0.7523, 0.0476], ["O", 0.6429, 0.6662, 0.364], ["O", 0.1283, 0.7521, 0.6647], ["O", 0.8443, 0.0064, 0.1923], ["O", 0.1424, 0.7019, 0.3263], ["O", 0.599, 0.7383, 0.7332], ["O", 0.432, 0.2718, 0.6303], ["Ti", 0.2723, 0.8083, 0.6297], ["O", 0.4114, 0.8777, 0.7202], ["O", 0.5377, 0.5845, 0.5492], ["O", 0.5503, 0.8347, 0.513], ["Ti", 0.717, 0.5828, 0.2587], ["Ti", 0.4719, 0.7229, 0.8213], ["Sn", 0.1614, 0.8196, 0.043], ["O", 0.0735, 0.0286, 0.4061], ["O", 0.767, 0.6956, 0.5849], ["O", 0.4458, 0.3039, 0.8803], ["O", 0.8751, 0.541, 0.0093], ["O", 0.2058, 0.9619, 0.6717], ["O", 0.0112, 0.8958, 0.0007], ["Ti", 0.788, 0.852, 0.5524]]}, "structure_after_r2scan": {"lattice_angstrom": [[11.318, 0.046, -0.251], [0.046, 11.133, 0.177], [-0.251, 0.177, 11.86]], "sites_fractional": [["O", 0.6166, 0.6216, 0.1439], ["O", 0.459, 0.0471, 0.5471], ["O", 0.6987, 0.1541, 0.0607], ["O", 0.4215, 0.5729, 0.3367], ["O", 0.9683, 0.8279, 0.3056], ["O", 0.8241, 0.7124, 0.205], ["Ti", 0.1541, 0.4097, 0.6505], ["Ti", 0.9871, 0.665, 0.2534], ["Ti", 0.2995, 0.6776, 0.2733], ["Ti", 0.5073, 0.7186, 0.4278], ["Ti", 0.8307, 0.6502, 0.9066], ["Ti", 0.7436, 0.3, 0.568], ["Ti", 0.6609, 0.6038, 0.6598], ["O", 0.5216, 0.6262, 0.9496], ["O", 0.2614, 0.9093, 0.9425], ["O", 0.073, 0.5079, 0.744], ["Ti", 0.119, 0.8859, 0.3338], ["O", 0.3257, 0.6705, 0.7378], ["O", 0.7074, 0.4297, 0.6538], ["Ti", 0.8005, 0.8729, 0.2496], ["O", 0.8677, 0.3392, 0.8688], ["O", 0.2499, 0.4907, 0.2142], ["Ti", 0.964, 0.0491, 0.9396], ["Sn", 0.1971, 0.5441, 0.0513], ["O", 0.6207, 0.232, 0.4785], ["O", 0.197, 0.2783, 0.7301], ["O", 0.7032, 0.9619, 0.6408], ["O", 0.6797, 0.4225, 0.2958], ["O", 0.9238, 0.899, 0.5664], ["O", 0.8219, 0.0329, 0.8616], ["Ti", 0.8311, 0.1678, 0.1445], ["Ti", 0.8837, 0.3547, 0.3161], ["O", 0.8105, 0.1767, 0.6492], ["Ti", 0.0687, 0.9648, 0.5531], ["O", 0.3977, 0.7933, 0.3235], ["O", 0.9377, 0.7174, 0.817], ["O", 0.183, 0.8616, 0.4865], ["O", 0.9051, 0.5266, 0.2998], ["Ti", 0.1064, 0.2117, 0.4561], ["O", 0.08, 0.3529, 0.528], ["O", 0.0576, 0.6644, 0.1219], ["O", 0.777, 0.2111, 0.2921], ["O", 0.4506, 0.0586, 0.0047], ["Ti", 0.3925, 0.9662, 0.8905], ["O", 0.1807, 0.9054, 0.1995], ["O", 0.4738, 0.4032, 0.1399], ["O", 0.7417, 0.5666, 0.8058], ["Sn", 0.4817, 0.4473, 0.9736], ["O", 0.7379, 0.7604, 0.9732], ["O", 0.4996, 0.8371, 0.9302], ["Sn", 0.5751, 0.049, 0.1196], ["O", 0.2666, 0.201, 0.4618], ["O", 0.8689, 0.3419, 0.1493], ["Ti", 0.1778, 0.1164, 0.7365], ["O", 0.3651, 0.7182, 0.5365], ["O", 0.3382, 0.0993, 0.7937], ["O", 0.4475, 0.3105, 0.3627], ["O", 0.6371, 0.8827, 0.1498], ["O", 0.5494, 0.138, 0.2544], ["O", 0.5097, 0.5491, 0.7477], ["Ti", 0.4277, 0.2039, 0.4978], ["O", 0.288, 0.701, 0.117], ["O", 0.8423, 0.3493, 0.4666], ["O", 0.0757, 0.0926, 0.8442], ["O", 0.6458, 0.2395, 0.7804], ["O", 0.6502, 0.4065, 0.9538], ["Ti", 0.4749, 0.2061, 0.7722], ["Ti", 0.3961, 0.4314, 0.2625], ["Ti", 0.0817, 0.6597, 0.7879], ["Ti", 0.7231, 0.3877, 0.8262], ["O", 0.3157, 0.4907, 0.9514], ["O", 0.0719, 0.1276, 0.5954], ["Ti", 0.9378, 0.3756, 0.0114], ["Ti", 0.6229, 0.2649, 0.3238], ["O", 0.5584, 0.0405, 0.7692], ["Ti", 0.4001, 0.5748, 0.6246], ["O", 0.089, 0.4077, 0.0263], ["Ti", 0.5322, 0.9316, 0.6395], ["O", 0.7587, 0.902, 0.3877], ["O", 0.02, 0.2727, 0.3278], ["O", 0.2862, 0.4724, 0.5896], ["Ti", 0.7243, 0.0881, 0.75], ["O", 0.1531, 0.6812, 0.9311], ["O", 0.9487, 0.1769, 0.034], ["Ti", 0.6025, 0.7472, 0.0398], ["O", 0.6477, 0.6752, 0.3596], ["O", 0.1226, 0.7435, 0.664], ["O", 0.8528, 0.0078, 0.1847], ["O", 0.1481, 0.6988, 0.3269], ["O", 0.5933, 0.7548, 0.7228], ["O", 0.4415, 0.2749, 0.6301], ["Ti", 0.2651, 0.8076, 0.6323], ["O", 0.4021, 0.8745, 0.7276], ["O", 0.543, 0.5845, 0.541], ["O", 0.5741, 0.8389, 0.511], ["Ti", 0.7166, 0.5848, 0.2611], ["Ti", 0.474, 0.7126, 0.8128], ["Sn", 0.1581, 0.8206, 0.0489], ["O", 0.0711, 0.0341, 0.4027], ["O", 0.7661, 0.6976, 0.5862], ["O", 0.4454, 0.306, 0.8752], ["O", 0.8864, 0.5354, 0.0017], ["O", 0.1914, 0.9591, 0.6727], ["O", 0.0106, 0.91, 0.0058], ["Ti", 0.7695, 0.8563, 0.5394]]}, "run_times": ["r²SCAN and HSE06 on the channel's crystal in our DFT code (4 atoms): 11 s on 16 vCPUs (Intel Xeon).", "melt and quench of the insulator on the channel with PET-MAD, 10 runs (288 atoms): 1,511 to 2,549 s each on 16 vCPUs (AMD EPYC).", "r²SCAN relaxation of the stack in our DFT code, 10 runs (378 atoms): 548 to 1,184 s each on 16 vCPUs (Intel Xeon).", "melt, quench and vibrations of the glass with PET-MAD, on its energy's gradient, 6 runs (105 atoms): 10,091 to 10,560 s each on 4 vCPUs (AMD EPYC).", "r²SCAN relaxation of the glass in our DFT code, 6 runs (105 atoms): 224 to 748 s each on 16 vCPUs (AMD EPYC, Intel Xeon).", "levels of the glass in our DFT code, once with HSE06 and twice with dielectric-dependent PBE0, 6 runs (105 atoms): 356 to 1,175 s each on 16 vCPUs (AMD EPYC, Intel Xeon)."]}